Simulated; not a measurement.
{"material": "amorphous Lu₂O₃ on InP", "family": "amorphous insulators on silicon, germanium and other cubic channels", "design": {"channel": "InP", "host": "Lu", "guest": null, "share": 0.5, "nitrogen": 0}, "what": "band alignment of amorphous Lu₂O₃ and InP(001), as the mean of 10 stacks", "method": "A stack is periodic, with two abrupt interfaces on InP(001), and has no native oxide, interlayer, hydrogen or fixed charge. Both of the channel's faces end in In. The insulator has just enough extra anions to take the electrons of the faces' cut bonds. The insulator was melted and quenched between the faces by the learned potential PET-MAD, with every mass set to 25 u, under restraints that keep the channel whole, its back bonds free of anions, the anions apart and the film unpolarised. Then r²SCAN relaxed it for up to about eight steps at one k-point, with the channel's inner planes held, and lined up the two sides by the potentials at their atoms. The insulator's edges are medians over 6 cells of the glass alone, which PET-MAD quenched and r²SCAN relaxed. They are from PBE0 with 1/ε∞ of exact exchange, in one snapshot of PET-MAD's zero-point and 300 K vibrations. The channel's edges are HSE06's at r²SCAN's lattice, with the valence edge raised as spin–orbit coupling raises r²SCAN's. The code is our DFT code, but for the channel's lattice and spin–orbit shift and the glass's ε∞, which are VASP's. The optical permittivity is from r²SCAN in VASP.", "check_against_measurements": {"summary": "This method failed its check, against internal photoemission from one group on 12 channels and photoemission from seven groups on silicon. Between channels, a change in the insulator's conduction edge over the channel's valence edge was 0.68 eV off (root mean square), where 0.5 was allowed and predicting no change gives 0.70. A change of insulator was 0.69 eV off for electrons, against 0.64, and 0.87 for holes, against 0.92. Without silica, both were about twice as far off as predicting no change. Against internal photoemission, the conduction edges of insulators other than silica lay 0.5 eV too low on silicon, on average, and 0.5 eV too high on germanium. Barriers for holes were 0.7 eV too high on average, and Al₂O₃'s and HfO₂'s on silicon 0.9 to 2.3 eV too high. Nine of the alloy channels weren't compared, SiGe among them. The channel's gap, which the barrier for electrons subtracts, is unchecked, as are the density, the permittivity and the bonds.", "properties": {}}, "caveats": ["The potential feels no long-range field, and it sets where the ions near the interface end up, and so the interface's dipole. Melting eight pairs again in r²SCAN moved their mean barriers by up to 0.7 eV, and the standard errors leave that out.", "A stack has a gap if r²SCAN gives it over 0.3 eV at its one k-point. The others are averaged in, and the mean is unsound if they are the majority.", "By our own rule, a cell is partly crystallised if its cations' strongest Bragg peak is over half a perfect crystal's. Glassy ones have 0.15 to 0.4 of it, and some lie between.", "The hybrid's gaps of these glasses can miss those of real films by about 2 eV either way. Silica's is 9.9 eV against a measured 8.9 (Afanas'ev and Stesmans, 2000)."], "percent_of_stacks_with_a_gap": 100.0, "channel_gap_ev": 1.329, "values": {"electron_barrier_ev": 2.25, "hole_barrier_ev": 1.915, "insulator_gap_ev": 5.494, "density_g_cm3": 9.266, "optical_permittivity": 3.665}, "standard_errors_of_sampling": {"electron_barrier_ev": 0.098, "hole_barrier_ev": 0.068, "insulator_gap_ev": 0.098, "density_g_cm3": 0.089, "optical_permittivity": 0.029}, "standard_deviation_between_stacks_ev": 0.176, "with_the_glass_edges_from": {"r2scan": {"electron_barrier_ev": 1.632, "hole_barrier_ev": 0.677}, "hse06": {"electron_barrier_ev": 1.923, "hole_barrier_ev": 1.551}, "dielectric_dependent_pbe0_at_rest": {"electron_barrier_ev": 2.334, "hole_barrier_ev": 2.082}}, "partly_crystallised_but_counted_with_the_rest": {"stacks": "1 of 10", "cells_of_the_glass": "2 of 6"}, "definitions": "The barrier for holes is the channel's valence edge less the insulator's, and that for electrons is the insulator's conduction edge less the channel's. By our own rule, the glass's valence edge passes over one filled level for every 20 anions, which in oxides usually puts it 0.2 to 0.7 eV under the highest, and with nitrogen can put it further. Its conduction edge passes over up to as many empty levels that are spread over fewer than ten atoms.", "run_times": ["r²SCAN and HSE06 on the channel's crystal in our DFT code (8 atoms): 28 s on 16 vCPUs (AMD EPYC).", "melt, quench and vibrations of the glass with PET-MAD, 6 runs (100 atoms): 776 to 1,995 s each on 4 vCPUs (AMD EPYC, Intel Xeon).", "r²SCAN relaxation of the glass in our DFT code, 6 runs (100 atoms): 135 to 831 s each on 16 vCPUs (AMD EPYC).", "levels of the glass in our DFT code, once with HSE06 and twice with dielectric-dependent PBE0, 6 runs (100 atoms): 531 to 915 s each on 16 vCPUs (AMD EPYC, Intel Xeon).", "melt and quench of the insulator on the channel with PET-MAD, 10 runs (240 atoms): 660 to 1,593 s each on 16 vCPUs (AMD EPYC, Intel Xeon).", "r²SCAN relaxation of the stack in our DFT code, 10 runs (240 atoms): 294 to 681 s each on 16 vCPUs (AMD EPYC, Intel Xeon)."]}